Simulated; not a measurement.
{"formula": "BaAg2GaSn", "space_group": "P4/nmm", "property": "Bader charges", "method": {"name": "r²SCAN, with Bader's analysis of the density", "program": "our DFT code", "known_error": "In our tests on over 100 crystals, our DFT code's and VASP's mean charges of an element differed by 0.01 e in the median, and by about 0.3 e at most, in perchlorates, where our DFT code's match a calculation with all the electrons."}, "notes": ["A Bader charge is not an oxidation state: in a salt it's usually smaller, and in an alloy it also counts how the atoms share the space.", "Our own script averages the atoms' charges, and gives any maximum of the density on a bond between two like atoms of a non-metal or metalloid to those atoms.", "Electrons between the atoms, as in an electride, count as an atom's unless the density has a maximum there.", "The values leave out spin–orbit coupling."], "values": {"mean_charges_e": {"Ba": 1.29, "Ag": -0.54, "Ga": -0.04, "Sn": -0.18}, "mean_basin_volumes_Å3": {"Ba": 27.2, "Ag": 24.5, "Ga": 20.9, "Sn": 28.2}}, "structure": {"origin_choice": 2, "cell": {"a": 4.78, "c": 10.973}, "sites": [["Ba", "2c", 0.25, 0.25, 0.2412], ["Ag", "2a", 0.75, 0.25, 0], ["Ag", "2c", 0.25, 0.25, 0.651], ["Ga", "2c", 0.25, 0.25, 0.8937], ["Sn", "2b", 0.75, 0.25, 0.5]], "relaxed_in": "r²SCAN", "starting_structure": "a calculated one from the Open Quantum Materials Database"}, "ground_state": {"method": "r²SCAN", "program": "our DFT code", "energy_above_hull_meV_per_atom": 65, "magnetic_order": "none"}, "run_times": {"this_property": ["Our DFT code, r²SCAN single point with Bader charges (10 atoms, 384 k-points): 46 s on 4 vCPUs (Intel Xeon)."]}}